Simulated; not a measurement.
{"material": "amorphous Al₅₉Si₄₁ oxide", "family": "silicate glasses and oxynitrides", "design": {"base": "Si", "second": "Al", "second_percent": 59, "third": null, "third_percent": 0, "fourth": null, "fourth_percent": 0, "nitrogen": 0}, "nominal_atomic_percent": {"Al": 21.81, "O": 63.03, "Si": 15.16}, "method": "One cell of this glass, which learned potentials quenched from the melt and DFT then relaxed. One cell's values scatter about the glass's. Springs kept the hot anions from pairing. So fast a quench leaves more disorder than a real glass has, and the composition may really crystallise or unmix. VASP then calculated the cells in r²SCAN+rVV10 at one k-point, without spin. A learned potential proposes how the ions follow a strain or a field, and directions in which it slides are pinned. That can leave one cell's modulus a fifth too high. The moduli are Voigt's averages, an upper bound. Neighbours are counted within 1.32 times the cation's usual distance to its three nearest anions, and their means are over the cations. The mean bond length averages each kind of bond's median. The formation energy is from the elements' crystals and molecules, with no correction. The electrons' responses are plain r²SCAN's. The spectrum is of independent electrons on a finer mesh, with the empty bands raised by HSE06's shift. Tauc's line is fitted where α is 30,000 to 200,000 per cm, and no gap is given where it ends well below the cells' lowest transitions. The index is at 633 nm, from ε∞ in a finite field, with that spectrum's dispersion.", "check_against_measurements": {"summary": "Against measurements on dense films and bulk glasses of oxides and oxynitrides, this method's mean error, and its root-mean-square error in a change, were: density 1% low and 5% (45 cases); Young's modulus 18% low and 21% (29 cases); index 1% high and 3% (34 cases); dielectric constant κ 3% low and 37% (76 cases); Tauc gap 13% low and 23% (31 cases, and 1 with no value). Over amorphous materials of all sorts, they were 1% high and 2% for 50 bond lengths, and 1% high and 13% for 53 coordination numbers. No formation energy or thermal conductivity was compared.", "properties": {"density": {"bar": "met", "least_change_taken_as_resolved": "12%"}, "Young's modulus": {"bar": "missed, with an error in a change of 21% (23% among films), against a bar of 11% and 64% for predicting no change", "least_change_taken_as_resolved": "26%"}, "refractive index": {"bar": "missed, with an error in a change of 4.1% among films, against a bar of 3.5% and 19% for predicting no change", "least_change_taken_as_resolved": "7%"}, "dielectric constant κ": {"bar": "missed, with an error in a change of 37% (45% among films), against a bar of 15% and 90% for predicting no change", "least_change_taken_as_resolved": "57%"}, "Tauc gap": {"bar": "missed, with an error in a change of 23%, against a bar of 9% and 39% for predicting no change", "least_change_taken_as_resolved": "26%"}, "mean bond length": {"bar": "missed, with an error in a change of 2.7% among films, against a bar of 2% and 22% for predicting no change", "least_change_taken_as_resolved": "4%"}, "mean coordination number": {"bar": "missed, with an error in a change of 13% (15% among films), against a bar of 10% and 69% for predicting no change", "least_change_taken_as_resolved": "17%"}}}, "atoms_in_the_cell": {"Al": 22, "O": 63, "Si": 15}, "density_g_per_cm3": 2.65, "youngs_modulus_gpa": 103.035, "mean_coordination": 4.351, "mean_bond_length_angstrom": 1.746, "formation_energy_ev_per_atom": -3.074, "bulk_modulus_gpa": 63.835, "shear_modulus_gpa": 41.851, "failures": [], "structure_from_the_learned_potential": {"cubic_cell_side_angstrom": 10.836, "positions_angstrom": {"Al": [[5.94, 9.654, 8.81], [5.684, 5.149, 10.092], [6.248, 8.83, 0.915], [5.717, 1.467, 7.391], [8.82, 7.886, 4.259], [3.926, 7.209, 1.181], [3.748, 0.488, 9.993], [10.594, 7.138, 8.501], [7.478, 3.638, 0.486], [10.735, 1.267, 5.799], [0.165, 6.852, 5.746], [2.435, 5.413, 6.532], [8.135, 3.091, 7.083], [3.559, 4.658, 1.536], [7.433, 7.888, 7.092], [0.337, 4.279, 8.372], [10.123, 9.428, 6.08], [4.375, 8.839, 3.64], [1.113, 9.524, 4.017], [6.378, 3.449, 3.093], [5.058, 3.473, 5.52], [2.18, 6.799, 3.547]], "O": [[5.531, 2.231, 4.257], [6.891, 4.801, 1.816], [7.324, 6.771, 3.587], [9.603, 0.152, 6.888], [5.69, 8.324, 7.608], [2.739, 1.92, 10.135], [5.768, 3.367, 10.481], [5.125, 0.391, 8.74], [9.671, 6.246, 4.621], [9.386, 2.646, 5.739], [1.705, 6.23, 5.129], [5.481, 8.885, 10.24], [6.894, 6.548, 6.092], [10.72, 8.089, 7.022], [0.549, 5.752, 7.244], [2.582, 8.543, 3.774], [9.855, 3.006, 8.121], [0.777, 8.05, 9.502], [4.592, 3.328, 2.019], [3.282, 3.944, 5.665], [0.74, 6.427, 2.687], [8.047, 3.346, 3.658], [1.333, 2.076, 6.318], [7.618, 1.575, 7.999], [4.887, 8.414, 1.998], [7.105, 10.242, 1.288], [9.332, 0.545, 1.879], [10.447, 1.644, 3.845], [7.688, 9.808, 8.359], [6.313, 3.092, 6.692], [0.736, 1.846, 1.279], [0.495, 3.054, 9.891], [10.71, 8.361, 4.583], [8.547, 7.164, 8.397], [0.591, 10.508, 5.402], [4.977, 7.467, 4.513], [4.711, 0.915, 0.581], [9.621, 0.728, 9.421], [8.455, 8.672, 5.828], [3.33, 7.742, 8.827], [4.509, 5.707, 0.407], [2.549, 7.883, 0.509], [2.622, 10.044, 9.803], [5.434, 5.982, 8.666], [7.393, 0.405, 3.753], [4.015, 2.038, 7.012], [8.686, 9.074, 3.032], [3.413, 6.083, 2.556], [6.107, 0.378, 6.084], [10.548, 4.102, 3.579], [5.715, 4.784, 4.404], [8.127, 4.718, 7.642], [4.828, 10.46, 3.928], [2.149, 4.008, 0.853], [7.167, 7.335, 0.981], [10.093, 5.505, 9.314], [3.818, 6.393, 6.752], [9.188, 5.905, 2.033], [0.925, 10.498, 2.641], [8.88, 2.914, 10.713], [2.1, 4.001, 7.812], [7.513, 5.165, 10.172], [6.789, 2.339, 1.617]], "Si": [[5.959, 0.602, 4.508], [2.287, 8.478, 9.876], [5.311, 2.317, 0.909], [8.474, 5.587, 8.901], [9.49, 3.003, 4.13], [4.539, 7.117, 7.978], [2.652, 2.82, 6.764], [1.652, 2.651, 0.192], [10.824, 0.895, 2.342], [9.85, 2.324, 9.627], [10.301, 5.647, 3.175], [8.11, 10.475, 2.486], [8.609, 0.29, 8.2], [6.111, 6.381, 4.731], [7.616, 6.257, 2.023]]}}, "structure_relaxed_by_dft": {"cubic_cell_side_angstrom": 10.823, "positions_angstrom": {"Al": [[5.933, 9.606, 8.815], [5.674, 5.121, 10.058], [6.271, 8.811, 0.916], [5.65, 1.459, 7.416], [8.835, 7.896, 4.24], [3.956, 7.206, 1.161], [3.739, 0.491, 9.964], [10.571, 7.121, 8.482], [7.463, 3.627, 0.486], [10.711, 1.268, 5.793], [0.185, 6.835, 5.731], [2.436, 5.376, 6.528], [8.089, 3.08, 7.084], [3.557, 4.665, 1.519], [7.444, 7.922, 7.087], [0.316, 4.263, 8.356], [10.136, 9.42, 6.068], [4.38, 8.862, 3.619], [1.131, 9.523, 4.008], [6.367, 3.473, 3.07], [5.09, 3.552, 5.486], [2.196, 6.794, 3.535]], "O": [[5.529, 2.277, 4.256], [6.866, 4.809, 1.801], [7.346, 6.785, 3.569], [9.587, 0.151, 6.865], [5.678, 8.308, 7.589], [2.709, 1.902, 10.14], [5.75, 3.346, 10.46], [5.164, 0.361, 8.786], [9.674, 6.241, 4.602], [9.328, 2.636, 5.738], [1.727, 6.198, 5.114], [5.49, 8.801, 10.231], [6.92, 6.568, 6.086], [10.726, 8.075, 7.007], [0.532, 5.726, 7.212], [2.594, 8.537, 3.762], [9.802, 3.0, 8.114], [0.786, 8.005, 9.491], [4.577, 3.329, 2.015], [3.319, 3.864, 5.736], [0.762, 6.403, 2.674], [8.035, 3.383, 3.635], [1.282, 2.118, 6.352], [7.581, 1.557, 7.979], [4.919, 8.393, 1.999], [7.079, 10.251, 1.294], [9.309, 0.585, 1.872], [10.419, 1.638, 3.862], [7.676, 9.758, 8.314], [6.234, 3.092, 6.724], [0.723, 1.884, 1.307], [0.477, 3.034, 9.871], [10.724, 8.35, 4.57], [8.542, 7.161, 8.385], [0.611, 10.506, 5.395], [5.012, 7.524, 4.519], [4.679, 0.897, 0.591], [9.59, 0.706, 9.4], [8.469, 8.675, 5.811], [3.32, 7.678, 8.795], [4.513, 5.7, 0.389], [2.576, 7.89, 0.502], [2.644, 10.014, 9.728], [5.451, 5.956, 8.63], [7.383, 0.443, 3.759], [3.902, 1.922, 7.249], [8.69, 9.102, 3.034], [3.435, 6.085, 2.547], [6.048, 0.405, 6.079], [10.552, 4.082, 3.591], [5.72, 4.833, 4.38], [8.087, 4.715, 7.618], [4.809, 10.495, 3.89], [2.142, 4.034, 0.823], [7.219, 7.341, 0.966], [10.071, 5.486, 9.289], [3.84, 6.346, 6.709], [9.193, 5.851, 2.016], [0.918, 10.495, 2.635], [8.863, 2.89, 10.718], [2.089, 4.016, 7.843], [7.501, 5.143, 10.157], [6.769, 2.338, 1.622]], "Si": [[5.937, 0.64, 4.501], [2.297, 8.448, 9.844], [5.29, 2.299, 0.909], [8.449, 5.579, 8.879], [9.461, 3.004, 4.136], [4.546, 7.085, 7.941], [2.638, 2.775, 6.852], [1.631, 2.662, 0.196], [10.803, 0.909, 2.35], [9.817, 2.307, 9.614], [10.308, 5.624, 3.164], [8.094, 10.496, 2.487], [8.58, 0.278, 8.169], [6.137, 6.424, 4.722], [7.63, 6.247, 2.008]]}}, "run_times": ["melt and quench on the learned potential PET-MAD-S 1.6 (with VASP's single points, to correct its pressure), 4 runs (100 atoms): 6,080 to 8,054 s each on 4 vCPUs (AMD EPYC).", "r²SCAN+rVV10 relaxation in VASP, 6 runs (100 to 103 atoms): 155 to 364 s each on 16 vCPUs (AMD EPYC).", "r²SCAN response to a field in VASP, 4 runs (100 to 103 atoms): 439 to 1,642 s each on 16 vCPUs (AMD EPYC, Intel Xeon).", "r²SCAN+rVV10 force constants in VASP, 4 runs (100 to 103 atoms): 349 to 525 s each on 16 vCPUs (AMD EPYC, Intel Xeon).", "r²SCAN+rVV10 elastic constants in VASP, 6 runs (100 to 103 atoms): 542 to 925 s each on 16 vCPUs (AMD EPYC).", "HSE06 levels in VASP, 4 runs (100 to 103 atoms): 79 to 111 s each on 16 vCPUs (AMD EPYC, Intel Xeon).", "r²SCAN optical spectrum in VASP, 4 runs (100 to 103 atoms): 299 to 485 s each on 16 vCPUs (AMD EPYC).", "melt and quench on the learned potential PET-MAD-S 1.6, 2 runs (100 to 103 atoms): 3,908 to 9,399 s each on 4 vCPUs (AMD EPYC, Intel Xeon)."]}